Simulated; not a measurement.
{"formula": "Sr2PdIn7", "space_group": "P-4m2", "property": "relaxed structure and formation energy", "method": {"name": "r²SCAN", "program": "dft", "known_error": "On alloys and other crystals with few anions or none in our tests, it missed measured formation enthalpies by 0.05 eV per atom and volumes by 1.5% on average. Its competing phases and elements may have used any of our builds. Put on one zero, their energies agreed within 0.13 meV per atom in nine of ten, but about one magnetic run in fifty ended in another state."}, "notes": ["A learned potential took the relaxation's first steps, and DFT finished it. No distortion of lower symmetry was looked for, except any that an order of spins or orbitals brings, so the crystal may be unstable against one.", "The hull is built from a list of measured and predicted phases of these elements, in the same method. Most of those were relaxed by a learned potential and then loosely by DFT, which in a few left the potential's cell as it was.", "In our tests the cohesive energies of 22 transition metals missed by 0.4 eV per atom on average, and a compound carries its elements' errors in proportion.", "The states at the Fermi level are averaged over about 0.1 eV.", "A label such as In1 counts that element's sites, in the structure's order.", "The formation energy is relative to fcc Sr (ferromagnetic in r²SCAN, unlike the real metal; the moments lower that metal by about 8 meV per Sr atom), fcc Pd (ferromagnetic in r²SCAN, unlike the real metal; the moments lower that metal by about 10 meV per Pd atom) and tetragonal In.", "Our list of phases has no other structure of this formula, so none was compared."], "values": {"formation_energy_eV_per_atom": -0.46, "energy_above_hull_meV_per_atom": 71, "cohesive_energy_eV_per_atom": 2.91, "band_gap_eV": 0.0, "states_at_fermi_level_per_eV_per_atom": 0.36, "unenhanced_sommerfeld_coefficient_mJ_per_K2_per_mol_of_atoms": 0.84, "density_g_per_cm3": 6.58, "volume_Å3_per_atom": 27.37, "magnetic_order": "none", "dimensions_of_bonding": 3, "is_polar": false, "nearest_neighbours_Å": {"In–In": 2.8, "Pd–In": 2.8, "Sr–In": 3.61}, "neighbours": {"Sr": "14 In at 3.61 to 4.03 Å and 2 Pd at 3.69 Å", "Pd": "8 In (4 at 2.80 and 4 at 3.35 Å) and 4 Sr at 3.69 Å [distorted cuboctahedron]", "In1": "4 In at 2.80 Å, 4 Pd at 3.35 Å and 4 Sr at 3.69 Å [distorted cuboctahedron]", "In2 and In3": "8 In (4 at 2.96 and 4 at 3.35 Å) and 4 Sr at 4.03 Å [distorted cuboctahedron]", "In4": "5 In (1 at 2.82 and 4 at 2.96 Å) and 4 Sr at 3.67 Å", "In5": "2 Pd at 2.80 Å, 3 In (2 at 2.80 and 1 at 2.82 Å) and 4 Sr at 3.61 Å"}, "lowest_mixture_of_other_formulas": [{"formula": "SrIn2", "space_group": "P6_3/mmc", "share_of_atoms": 0.5, "formation_energy_eV_per_atom": -0.621, "structure_is_from": "the Materials Project"}, {"formula": "Pd3In7", "space_group": "Im-3m", "share_of_atoms": 0.333, "formation_energy_eV_per_atom": -0.458, "structure_is_from": "the Materials Project"}, {"formula": "SrIn4", "space_group": "I4/mmm", "share_of_atoms": 0.167, "formation_energy_eV_per_atom": -0.407, "structure_is_from": "the Materials Project"}], "energy_above_that_mixture_meV_per_atom": 71}, "structure": {"cell": {"a": 4.741, "c": 12.175}, "sites": [["Sr", "2g", 0, 0.5, 0.2323], ["Pd", "1a", 0, 0, 0], ["In", "1b", 0.5, 0.5, 0], ["In", "1c", 0.5, 0.5, 0.5], ["In", "1d", 0, 0, 0.5], ["In", "2g", 0, 0.5, 0.6454], ["In", "2g", 0, 0.5, 0.8769]], "relaxed_in": "r²SCAN", "before_relaxation": {"source": "a calculated one from the Alexandria database", "space_group": "P-4m2", "cell": {"a": 4.775, "c": 12.297}, "sites": [["Sr", "2g", 0, 0.5, 0.2322], ["Pd", "1a", 0, 0, 0], ["In", "1b", 0.5, 0.5, 0], ["In", "1c", 0.5, 0.5, 0.5], ["In", "1d", 0, 0, 0.5], ["In", "2g", 0, 0.5, 0.6461], ["In", "2g", 0, 0.5, 0.8765]]}}, "notes_on_the_results": {"notes": ["No moments survive from a start with parallel spins."]}, "run_times": {"relaxation_and_ground_state": ["The learned potential PET-MAD, first guess at the structure, which DFT may not use (10 atoms): 13 s on 4 vCPUs (Intel Xeon).", "r²SCAN single point, 4 runs (10 atoms): from 6 s (128 k-points, light settings) to 22 s (324 k-points) on 4 vCPUs (AMD EPYC), summing to 56 s.", "r²SCAN relaxation (10 atoms, 128 k-points, 4 steps): 23 s on 4 vCPUs (AMD EPYC).", "r²SCAN relaxation (10 atoms, 324 k-points, 4 steps): 14 s on 16 vCPUs (AMD EPYC).", "r²SCAN single point with band energies (10 atoms, 196 k-points, bands at 104 k-points): 13 s on 16 vCPUs (AMD EPYC).", "Together these used 13 vCPU-minutes."]}}